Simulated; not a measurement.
{"formula": "MgTi2O2(PO4)2", "space_group": "P2_1/c", "property": "point defect", "of": {"defect": "interstitial O"}, "method": {"name": "r²SCAN supercell at one k-point, searched from several starting structures in PBEsol, relaxed in VASP, given its energies by single points in our DFT code, corrected for its size, and set against HSE06's band edges", "program": "VASP 6.6.1 for the supercells' structures, with our DFT code for their energies, our DFT code for the band edges and the permittivity, and pydefect 0.10.1 for the correction", "known_error": "This sort of defect wasn't checked systematically, but donors' levels deeper than 0.1 eV were 0.4 eV from measured ones on average, and anion vacancies' 0.6 eV; formation energies were 0.5 eV off for Schottky and Frenkel pairs, nearly all in halides, and a like calculation of neutral oxygen vacancies was 0.8 eV off. All those tests but the oxygen vacancies' had VASP's energies for the supercells, and not our DFT code's. The cells weren't relaxed again in our DFT code, which would usually change the energies only slightly. A capture's relaxation and emission peak are more sensitive to that."}, "notes": ["Charges from +2 to −2 were calculated, in a supercell of 90 atoms whose images lie 10.4 Å apart. There, at one mean-value k-point, away from Γ, VASP relaxed 18 defect structures with PBEsol, and then, with r²SCAN, the best at each charge that the defect held. A relaxation stops, often at its first step in the second functional, once it is predicted to gain under 4 meV more in the first or 8 meV in the second, and that gain is counted. One that runs out of steps may have up to 50 meV left. The size correction (after Kumagai and Oba) uses a static permittivity of 8.9 to 14.2 by axis.", "The remaining notes are on the crystal's structure and ground state.", "In a wide-gap oxide of Ti, V, Nb, Ta, Mo or W, the gap in r²SCAN is typically 0 to 15% below the measured edge of absorption, by our tests."], "caution": "Some of these results are doubtful; see the notes after them.", "structure": {"cell": {"a": 7.36, "b": 7.404, "c": 7.323, "beta": 119.47}, "sites": [["Mg", "2a", 0, 0, 0], ["Ti", "4e", 0.2665, 0.2225, 0.793], ["P", "4e", 0.2444, 0.6216, 0.9947], ["O", "4e", 0.0593, 0.7481, 0.4134], ["O", "4e", 0.2139, 0.0034, 0.3136], ["O", "4e", 0.2313, 0.1607, 1.0015], ["O", "4e", 0.2592, 0.5083, 0.1768], ["O", "4e", 0.443, 0.7336, 0.0716]], "relaxed_in": "r²SCAN", "starting_structure": "a calculated one from the Materials Project"}, "values": {"host_band_gap_eV": 5.07, "stable_charges": [2, 1, 0, -2], "transition_levels": [{"charges": "+2/+1", "above_valence_band_eV": 1.21, "below_conduction_band_eV": 3.86}, {"charges": "+1/0", "above_valence_band_eV": 1.98, "below_conduction_band_eV": 3.08}, {"charges": "0/-2", "above_valence_band_eV": 3.18, "below_conduction_band_eV": 1.88}], "formation_energy_with_fermi_level_at_valence_band_top_eV": {"+2": -0.59, "+1": 0.62, "0": 2.6, "-1": 6.61, "-2": 8.97}, "formation_energy_with_fermi_level_in_mid_gap_eV": 2.6, "growth_for_these_energies": {"favours_the_defect": "most", "chemical_potentials_from_elements_at_0_K_eV": {"O": -1.1}, "in_equilibrium_with": ["O₂ gas at 1000 K and 1 bar"]}, "opposite_growth": {"chemical_potentials_from_elements_at_0_K_eV": {"O": -3.48}, "in_equilibrium_with": ["elemental P", "solid TiO₂ from the Materials Project", "solid Mg₂P₂O₇ from the Materials Project"], "adds_to_formation_energy_eV": 2.38}, "unpaired_electrons": {"+2": 2, "+1": 1, "0": 0, "-2": 0}, "capture_of_a_carrier": {"charge_before": 1, "captures": "electron", "zero_phonon_line_eV": 3.08, "relaxation_energy_eV": null, "mean_phonon_energy_meV": null, "huang_rhys_factor": null, "classical_barrier_to_nonradiative_capture_eV": null, "emission_peak_if_radiative_eV": null, "emission_width_at_300_K_eV": null}}, "ground_state": {"method": "r²SCAN", "program": "our DFT code", "energy_above_hull_meV_per_atom": 0, "magnetic_order": "none"}, "notes_on_the_results": {"notes": ["Aligned by the mean electrostatic potential, HSE06's valence-band top lies 0.77 eV below r²SCAN's, and its conduction-band bottom 0.62 eV above r²SCAN's, whose gap is 3.67 eV with the supercell's settings. Unless it is said below, a deep level stays put while those edges move, so its depth changes by that edge's shift.", "The formation energies and levels are from single points in our DFT code with r²SCAN, at the same k-point, on the structures that VASP relaxed: the perfect cell's and the defect's at charges of +2, +1, 0, −1 and −2. The elements' energies are our DFT code's too, as the chemical potentials are. The structures, the spins, the orbitals that decide which states count and the relaxation that follows a capture are VASP's. So are r²SCAN's own gap and band edges above, and the energy by which the perfect crystal traps a carrier, which therefore compares only roughly with the energies here.", "The level (0/−2) takes more than one electron at once (negative U), and there the charge −1 lies 0.83 eV higher.", "At a charge of −2, it has 2 Ti at 1.71 to 1.95 Å, and one Ti atom has moved 0.8 Å towards it. At a charge of 0, it has 1 O at 1.45 Å. At a charge of +1, with one unpaired electron and 65% of the atoms' spin on one O, it has 1 O at 1.36 Å. At a charge of +2, with two unpaired electrons and 89% of the atoms' spin on two O, it has 1 O at 1.23 Å.", "From its element at 0 K, whatever else that would form, it costs 1.10 eV less.", "At a charge of +1 the defect can capture an electron from the conduction-band bottom, which frees 3.08 eV. The energy that the atoms then give to phonons is too sensitive to the small forces that were left on the initial structure, so it isn't given, and nor is what follows from it. Any error in HSE06's gap passes into these energies. The electron is taken from its band's edge, though by this method it first traps itself in this crystal, by 0.78 eV, which would lower the zero-phonon line by as much.", "O₂ is taken as no richer than at 1000 K and 1 bar, and all else is at 0 K. With the Fermi level less than 0.29 eV above the valence-band top, or less than 0.58 eV below the conduction-band bottom, its energy is below zero, so it would form until it had pushed the Fermi level back.", "By this method, the last hole at a charge of +2 is bound hardly more deeply, if at all, than one that traps itself in the perfect crystal, which gains 0.94 eV with its self-interaction avoided. So it may belong or pass to the host, and that charge may not be stable. Each charge's spin was chosen at a k-point that splits degenerate levels, and in PBEsol unless another came close there, so a higher one may be the true one. Only its likeliest places were calculated, so a lower one may have been missed. Only the nearest neighbours are listed, so longer bonds may be left out. In such a compound of Ti, HSE06's gap may be too wide as well as too narrow, and the levels' depths err with it. The edges' error also passes into the formation energies of charged states, and of those with a shallow or localised carrier."]}, "run_times": {"this_property": ["Our DFT code, r²SCAN single point, 7 runs: from 15 s (30 atoms, 36 k-points) to 1.9 min (91 atoms, 1 k-point, spin-polarised, charged cell) on 4 vCPUs, summing to 7.2 min.", "Our DFT code, HSE06 single point with band energies (30 atoms, 20 k-points, bands at 3 k-points): 1.8 min on 16 vCPUs (AMD EPYC).", "Our DFT code, r²SCAN single point with band energies (30 atoms, 64 k-points, bands at 4 k-points): 7 s on 16 vCPUs (AMD EPYC).", "Our DFT code, r²SCAN DFPT Γ-point phonons, permittivity and Born charges with their ground state (30 atoms, 36 k-points, further k-points of its own for the field's response): 82 s on 16 vCPUs (AMD EPYC).", "pydefect, finite-size charge corrections, 18 runs: 2 to 3 s each on 4 vCPUs (AMD EPYC), summing to 40 s.", "Its runs, timed or not, include those on the perfect crystal, and any on an element, but not those behind its hull of competing phases."]}}